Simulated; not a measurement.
{"formula": "MnS", "space_group": "Fm-3m", "property": "the gap in a hybrid made for molecules, with unscreened exchange at long range", "method": {"name": "a long-range corrected hybrid, starting from the crystal as relaxed in r²SCAN", "program": "dft", "settings": {"hybrid": "CAM-B3LYP"}, "run_in": "CAM-B3LYP", "as_run": ["The DFT code calculated the crystal as relaxed in r²SCAN, with no atom moved and in its magnetic order, in CAM-B3LYP, which has 19% exact exchange at short range and 65% at long range, with parameters fitted to molecules."], "in_general": "CAM-B3LYP (Yanai et al., 2004) and LC-ωPBE (Vydrov and Scuseria, 2006) lack a crystal's screening. Spin–orbit coupling and zero-point motion are left out. Allowing for those, in our tests CAM-B3LYP's gaps were 1 to 3 eV too wide in semiconductors and main-group oxides, and LC-ωPBE's 4 to 5, reaching 5 and 7 with partly filled d shells. CAM-B3LYP was within about 1 eV in alkali halides and alkaline-earth fluorides. The DFT code gives the levels and the moments. Our own scripts find the band edges, taking levels between the k-mesh's points from a like hybrid of shorter range."}, "notes": ["The DFT code calculated the crystal as relaxed in r²SCAN, with no atom moved and in its magnetic order, in CAM-B3LYP, which has 19% exact exchange at short range and 65% at long range, with parameters fitted to molecules."], "structure": {"cell": {"a": 5.169}, "sites": [["Mn", "4a", 0, 0, 0], ["S", "4b", 0.5, 0.5, 0.5]], "relaxed_in": "r²SCAN", "starting_structure": "a measured one from the Crystallography Open Database"}, "values": {"band_gap_by_CAM-B3LYP_in_eV": 5.69}, "notes_on_the_results": {"notes": ["Band gap (CAM-B3LYP): 5.69 eV, indirect. The least direct gap is 6.33 eV. That is in the zone of the magnetic cell, which is twice as large as the crystal's primitive cell and folds its bands. r²SCAN's own gap is 1.71 eV, and its least direct gap is 2.15 eV.", "Moments in CAM-B3LYP: Mn 4.41 (4.30 before) μB, with a net moment of 0.00 μB per formula unit."]}, "run_times": {"this_calculation": ["CAM-B3LYP single point (4 atoms, 108 k-points, spin-polarised): 11 s on 16 vCPUs (AMD EPYC).", "The DFT code, double-range-separated hybrid single point with band energies (4 atoms, 108 k-points, bands at 3 k-points, spin-polarised): 30 s on 16 vCPUs (AMD EPYC).", "Together these used 11 vCPU-minutes."]}}